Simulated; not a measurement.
{"formula": "SrNpO3", "space_group": "Imma", "property": "magnetic ordering temperature, exchange couplings and magnons", "method": {"name": "r²SCAN+U (U = 1 eV on Np) fit to collinear orders' energies, with a classical Monte Carlo", "program": "The DFT code and UppASD 6.0.2", "known_error": "Our tests had too few crystals with such spins to give its error."}, "notes": ["The couplings are from the energies of collinear orders, with the relaxed crystal held. 15 runs were made, in cells of up to 20 atoms. The k-meshes have 30 to 64 points.", "The Curie–Weiss temperature is much rougher than an ordering temperature, and can have the wrong sign where couplings compete.", "With the same couplings, quantum spins S would have mean-field and Curie–Weiss temperatures (S + 1)/S times as large as these classical ones.", "With a U the couplings and magnons may still be too strong. Classical spins order too low, which can hide that in the temperature.", "The remaining notes are on the crystal's structure and ground state.", "The ground state's moments on neptunium are the spins alone, without the orbital moments that spin–orbit coupling brings. The real moments on neptunium, and their order, may be quite different, or they may vanish.", "With spin–orbit coupling a gap in r²SCAN+U is usually too narrow, so it needn't be nearer the real one than the gap without.", "r²SCAN+U can choose the wrong magnetic order, or give one to a crystal that really has none."], "values": {"neel_temperature_K": null}, "structure": {"cell": {"a": 6.13, "b": 8.607, "c": 6.106}, "sites": [["Sr", "4e", 0, 0.25, 0.4763], ["Np", "4a", 0, 0, 0], ["O", "4e", 0, 0.25, 0.8846], ["O", "8g", 0.25, 0.0667, 0.25]], "relaxed_in": "r²SCAN+U (U = 1 eV on Np)", "starting_structure": "a calculated one, made by putting other elements into a structure from the Materials Project or the Crystallography Open Database and relaxing it with the learned potential PET-OMat"}, "ground_state": {"method": "r²SCAN+U", "program": "dft", "energy_above_hull_meV_per_atom": 26, "magnetic_order": "antiferromagnetic"}, "notes_on_the_results": {"notes": ["Because of the f moments of Np, none of the figures below is given as a value.", "They are fitted to E = −Σ J e·e over pairs of unit vectors, so a positive J favours parallel spins. There are 7 couplings, out to 7.5 Å, which take in those of longer bonds. Of the couplings, 2 are too small to tell from none, and taken as none. The fit misses the energies by 0.01 meV per spin, where those energies span 1.5 meV per spin. The spins are Np 3.0 μB, by the orders' net moments. Spin–orbit coupling is left out, and the functional describes the f moments of Np badly, so what follows may be far from the truth.", "The chief couplings in meV, each with the first atom's number of such neighbours and how their spins lie: Np–Np −0.29 (2 at 4.30 Å, opposed), −0.22 (4 at 4.33 Å, opposed), +0.07 (4 at 6.10 Å, parallel), +0.04 (4 at 6.10 Å, parallel), +0.01 (4 at 7.47 Å, opposed).", "All of one atom's couplings add up to: Np +1.89 meV. In such a sum each counts as positive where it favours this order. In the model, parallel spins lie 1.5 meV per spin above this order, with the structure held.", "In the model this order is stable against every small turn, so no spiral, canting or other order lies lower.", "In a classical Monte Carlo (UppASD) it orders at 5.6 K, against 7.3 K in mean field. The Curie–Weiss temperature is −3.9 K for these classical spins.", "Magnons, by UppASD's linear spin-wave theory without anisotropy: their band is 1.5 meV wide, and long waves travel at 0.52 km/s in the fastest direction and 0.41 in the slowest.", "The remaining notes are on the crystal's structure and ground state.", "Another structure of this formula, one from OQMD in space group Pnma, lies 20 meV per atom below the crystal."]}, "run_times": {"this_property": ["r²SCAN+U single point, 14 runs (spin-polarised): from 67 s (10 atoms, 4×4×4 k-mesh) to 4.1 min (20 atoms, 30 k-points) on 4 vCPUs (Intel Xeon), summing to 38 min.", "r²SCAN+U single point (20 atoms, 30 k-points, spin-polarised): 30 s on 16 vCPUs (Intel Xeon).", "UppASD, classical Heisenberg Monte Carlo temperature scan with the model's ground state and spin waves (2 spins and 18 couplings per cell, supercells of some thousands of spins): 25 s on 16 vCPUs (AMD EPYC).", "Together these used 2.8 vCPU-hours."]}}